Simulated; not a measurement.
{"material": "amorphous La₀.₈Ga₀.₂O₁.₅ on 4H-SiC", "family": "amorphous insulators on GaN and silicon carbide", "design": {"channel": "4H-SiC", "host": "La", "guest": "Ga", "share": 0.2, "nitrogen": 0}, "what": "one periodic stack of amorphous La₀.₈Ga₀.₂O₁.₅ and 4H-SiC(0001), with two interfaces", "formula": "Ga7La29C120H24O66Si120", "method": "Quenched from the melt with the learned potential PET-MAD, and partly relaxed in r²SCAN with the channel's inner planes held. The barriers use this stack's line-up, HSE06 edges for the channel, and dielectric-dependent PBE0 edges for the vibrating glass. The channel is two mirrored halves, whose backs are capped with hydrogen and face each other across a gap.", "check_against_measurements": {"summary": "Barriers for holes were compared with 18 photoemission values from three groups, mostly of simple oxides on GaN. A change of insulator within one group's values was 0.63 eV off, against 1.03 eV for predicting no change, but among the metal oxides alone it was hardly better than predicting no change. Barriers for electrons failed the same check (1.6 eV off, no better than no change), and oxynitrides, the interface's own dipole and the other properties are unchecked.", "properties": {"barrier for holes": {"bar": "missed, with an error in a change of 0.63 eV, where 0.5 was allowed and predicting no change gives 1.03", "least_change_taken_as_resolved": "0.65 eV"}}, "failed": {"barrier for electrons": "an error in a change of 1.63 eV, against a bar of 0.50 and 1.60 for predicting no change"}}, "known_limit": "Against 12 measured cases on GaN and SiC, ten of this method's conduction edges were within about 0.8 eV, as often high as low. MgO's was about 3 eV too low, and that of an oxide of Al and Ti 1.5 eV too high. So a change in the barrier for electrons between insulators was no better than predicting none.", "caveats": ["By our own rule, a cell is partly crystallised if its cations' strongest Bragg peak is over half a perfect crystal's. Glassy ones have 0.15 to 0.4 of it, and some lie between.", "The hybrid's gaps of these glasses can miss those of real films by about 2 eV either way. Silica's is 9.9 eV against a measured 8.9 (Afanas'ev and Stesmans, 2000), and MgO's barriers on GaN are 2.3 eV for holes and 0.1 for electrons, against a measured 1.2 and 2.8 (Supardan and colleagues, 2019)."], "quench_ps": 14.1, "partly_crystallised": false, "strongest_bragg_peak_of_the_cations": 0.484, "barriers_ev": {"electrons": 0.239, "holes": 1.794}, "r2scan_gap_at_one_k_point_ev": 1.508, "largest_force_left_ev_angstrom": 0.344, "structure_from_learned_potential": {"lattice_angstrom": [[9.228, 5.328, 0.0], [-9.228, 5.328, 0.0], [0.0, 0.0, 46.522]], "sites_fractional": [["Si", 0.9981, 0.5002, 0.589], ["Si", 0.1702, 0.8361, 0.5894], ["Si", 0.0016, 0.0016, 0.5913], ["Si", 0.165, 0.3339, 0.5885], ["Si", 0.3342, 0.6665, 0.5858], ["Si", 0.3338, 0.1678, 0.5893], ["Si", 0.4934, 0.4966, 0.5887], ["Si", 0.6654, 0.8308, 0.59], ["Si", 0.4991, 0.9944, 0.5888], ["Si", 0.6651, 0.336, 0.5899], ["Si", 0.8332, 0.6677, 0.5899], ["Si", 0.8296, 0.1645, 0.5924], ["C", 0.1652, 0.6668, 0.5752], ["C", 0.3349, 0.001, 0.5757], ["C", 0.1659, 0.1671, 0.5764], ["C", 0.3299, 0.4977, 0.5742], ["C", 0.502, 0.8321, 0.5746], ["C", 0.4988, 0.3333, 0.5754], ["C", 0.6651, 0.6646, 0.5764], ["C", 0.8331, 0.9996, 0.5773], ["C", 0.6656, 0.1667, 0.577], ["C", 0.8333, 0.5014, 0.5762], ["C", 0.0008, 0.8348, 0.5767], ["C", 0.9962, 0.3317, 0.5767], ["Si", 0.1658, 0.6666, 0.5347], ["Si", 0.3337, 0.0004, 0.535], ["Si", 0.1662, 0.1665, 0.5353], ["Si", 0.3326, 0.4991, 0.5342], ["Si", 0.501, 0.8336, 0.5344], ["Si", 0.4998, 0.3331, 0.535], ["Si", 0.6666, 0.6665, 0.5353], ["Si", 0.8334, 0.0001, 0.5359], ["Si", 0.6667, 0.1668, 0.5357], ["Si", 0.8333, 0.5003, 0.5352], ["Si", 0.9999, 0.8338, 0.5355], ["Si", 0.9987, 0.3326, 0.5354], ["C", 0.1667, 0.5, 0.5215], ["C", 0.3333, 0.8333, 0.5215], ["C", 0.1667, 1.0, 0.5215], ["C", 0.3333, 0.3333, 0.5215], ["C", 0.5, 0.6667, 0.5215], ["C", 0.5, 0.1667, 0.5215], ["C", 0.6667, 0.5, 0.5215], ["C", 0.8333, 0.8333, 0.5215], ["C", 0.6667, 1.0, 0.5215], ["C", 0.8333, 0.3333, 0.5215], ["C", 0.0, 0.6667, 0.5215], ["C", 0.0, 0.1667, 0.5215], ["Si", 0.1667, 0.5, 0.4808], ["Si", 0.3333, 0.8333, 0.4808], ["Si", 0.1667, 1.0, 0.4808], ["Si", 0.3333, 0.3333, 0.4808], ["Si", 0.5, 0.6667, 0.4808], ["Si", 0.5, 0.1667, 0.4808], ["Si", 0.6667, 0.5, 0.4808], ["Si", 0.8333, 0.8333, 0.4808], ["Si", 0.6667, 1.0, 0.4808], ["Si", 0.8333, 0.3333, 0.4808], ["Si", 0.0, 0.6667, 0.4808], ["Si", 0.0, 0.1667, 0.4808], ["C", 0.1667, 0.6667, 0.4673], ["C", 0.3333, 0.0, 0.4673], ["C", 0.1667, 0.1667, 0.4673], ["C", 0.3333, 0.5, 0.4673], ["C", 0.5, 0.8333, 0.4673], ["C", 0.5, 0.3333, 0.4673], ["C", 0.6667, 0.6667, 0.4673], ["C", 0.8333, 0.0, 0.4673], ["C", 0.6667, 0.1667, 0.4673], ["C", 0.8333, 0.5, 0.4673], ["C", 0.0, 0.8333, 0.4673], ["C", 0.0, 0.3333, 0.4673], ["Si", 0.1667, 0.6667, 0.4267], ["Si", 0.3333, 0.0, 0.4267], ["Si", 0.1667, 0.1667, 0.4267], ["Si", 0.3333, 0.5, 0.4267], ["Si", 0.5, 0.8333, 0.4267], ["Si", 0.5, 0.3333, 0.4267], ["Si", 0.6667, 0.6667, 0.4267], ["Si", 0.8333, 0.0, 0.4267], ["Si", 0.6667, 0.1667, 0.4267], ["Si", 0.8333, 0.5, 0.4267], ["Si", 0.0, 0.8333, 0.4267], ["Si", 0.0, 0.3333, 0.4267], ["C", 1.0, 0.5, 0.4133], ["C", 0.1667, 0.8333, 0.4133], ["C", 0.0, 0.0, 0.4133], ["C", 0.1667, 0.3333, 0.4133], ["C", 0.3333, 0.6667, 0.4133], ["C", 0.3333, 0.1667, 0.4133], ["C", 0.5, 0.5, 0.4133], ["C", 0.6667, 0.8333, 0.4133], ["C", 0.5, 1.0, 0.4133], ["C", 0.6667, 0.3333, 0.4133], ["C", 0.8333, 0.6667, 0.4133], ["C", 0.8333, 0.1667, 0.4133], ["Si", 1.0, 0.5, 0.3726], ["Si", 0.1667, 0.8333, 0.3726], ["Si", 0.0, 0.0, 0.3726], ["Si", 0.1667, 0.3333, 0.3726], ["Si", 0.3333, 0.6667, 0.3726], ["Si", 0.3333, 0.1667, 0.3726], ["Si", 0.5, 0.5, 0.3726], ["Si", 0.6667, 0.8333, 0.3726], ["Si", 0.5, 1.0, 0.3726], ["Si", 0.6667, 0.3333, 0.3726], ["Si", 0.8333, 0.6667, 0.3726], ["Si", 0.8333, 0.1667, 0.3726], ["C", 0.1667, 0.6667, 0.359], ["C", 0.3333, 0.0, 0.359], ["C", 0.1667, 0.1667, 0.359], ["C", 0.3333, 0.5, 0.359], ["C", 0.5, 0.8333, 0.359], ["C", 0.5, 0.3333, 0.359], ["C", 0.6667, 0.6667, 0.359], ["C", 0.8333, 0.0, 0.359], ["C", 0.6667, 0.1667, 0.359], ["C", 0.8333, 0.5, 0.359], ["C", 0.0, 0.8333, 0.359], ["C", 0.0, 0.3333, 0.359], ["H", 0.1667, 0.6667, 0.336], ["H", 0.3333, 0.0, 0.336], ["H", 0.1667, 0.1667, 0.336], ["H", 0.3333, 0.5, 0.336], ["H", 0.5, 0.8333, 0.336], ["H", 0.5, 0.3333, 0.336], ["H", 0.6667, 0.6667, 0.336], ["H", 0.8333, 0.0, 0.336], ["H", 0.6667, 0.1667, 0.336], ["H", 0.8333, 0.5, 0.336], ["H", 0.0, 0.8333, 0.336], ["H", 0.0, 0.3333, 0.336], ["Si", 0.0004, 0.5013, 0.9972], ["Si", 0.1643, 0.831, 0.9981], ["Si", 0.9987, 0.9967, 0.9997], ["Si", 0.1693, 0.3387, 0.999], ["Si", 0.3395, 0.6716, 0.0008], ["Si", 0.3324, 0.1701, 0.9982], ["Si", 0.5001, 0.5037, 0.0009], ["Si", 0.6681, 0.8367, 0.0078], ["Si", 0.5054, 0.0021, 0.9992], ["Si", 0.6652, 0.3342, 0.9991], ["Si", 0.8297, 0.6694, 0.9987], ["Si", 0.836, 0.1679, 0.9987], ["C", 0.1678, 0.6669, 0.0123], ["C", 0.3339, 0.0013, 0.0115], ["C", 0.1656, 0.168, 0.0125], ["C", 0.3341, 0.5026, 0.014], ["C", 0.5007, 0.837, 0.0155], ["C", 0.4989, 0.3347, 0.0131], ["C", 0.6667, 0.6674, 0.0152], ["C", 0.8369, 0.004, 0.0144], ["C", 0.6697, 0.1692, 0.013], ["C", 0.8337, 0.5027, 0.0118], ["C", 0.9993, 0.8316, 0.0132], ["C", 0.0009, 0.3359, 0.0124], ["Si", 0.1662, 0.6663, 0.0534], ["Si", 0.3332, 0.0004, 0.0531], ["Si", 0.1667, 0.1669, 0.0535], ["Si", 0.3328, 0.4999, 0.0543], ["Si", 0.4997, 0.8341, 0.0554], ["Si", 0.4994, 0.333, 0.0538], ["Si", 0.6669, 0.6663, 0.0553], ["Si", 0.8344, 0.0013, 0.0549], ["Si", 0.6673, 0.1675, 0.0536], ["Si", 0.8339, 0.5006, 0.0532], ["Si", 0.0002, 0.8327, 0.0537], ["Si", 0.0001, 0.3342, 0.0534], ["C", 0.1667, 0.5, 0.0675], ["C", 0.3333, 0.8333, 0.0675], ["C", 0.1667, 1.0, 0.0675], ["C", 0.3333, 0.3333, 0.0675], ["C", 0.5, 0.6667, 0.0675], ["C", 0.5, 0.1667, 0.0675], ["C", 0.6667, 0.5, 0.0675], ["C", 0.8333, 0.8333, 0.0675], ["C", 0.6667, 1.0, 0.0675], ["C", 0.8333, 0.3333, 0.0675], ["C", 0.0, 0.6667, 0.0675], ["C", 0.0, 0.1667, 0.0675], ["Si", 0.1667, 0.5, 0.1082], ["Si", 0.3333, 0.8333, 0.1082], ["Si", 0.1667, 1.0, 0.1082], ["Si", 0.3333, 0.3333, 0.1082], ["Si", 0.5, 0.6667, 0.1082], ["Si", 0.5, 0.1667, 0.1082], ["Si", 0.6667, 0.5, 0.1082], ["Si", 0.8333, 0.8333, 0.1082], ["Si", 0.6667, 1.0, 0.1082], ["Si", 0.8333, 0.3333, 0.1082], ["Si", 0.0, 0.6667, 0.1082], ["Si", 0.0, 0.1667, 0.1082], ["C", 0.1667, 0.6667, 0.1218], ["C", 0.3333, 0.0, 0.1218], ["C", 0.1667, 0.1667, 0.1218], ["C", 0.3333, 0.5, 0.1218], ["C", 0.5, 0.8333, 0.1218], ["C", 0.5, 0.3333, 0.1218], ["C", 0.6667, 0.6667, 0.1218], ["C", 0.8333, 0.0, 0.1218], ["C", 0.6667, 0.1667, 0.1218], ["C", 0.8333, 0.5, 0.1218], ["C", 0.0, 0.8333, 0.1218], ["C", 0.0, 0.3333, 0.1218], ["Si", 0.1667, 0.6667, 0.1624], ["Si", 0.3333, 0.0, 0.1624], ["Si", 0.1667, 0.1667, 0.1624], ["Si", 0.3333, 0.5, 0.1624], ["Si", 0.5, 0.8333, 0.1624], ["Si", 0.5, 0.3333, 0.1624], ["Si", 0.6667, 0.6667, 0.1624], ["Si", 0.8333, 0.0, 0.1624], ["Si", 0.6667, 0.1667, 0.1624], ["Si", 0.8333, 0.5, 0.1624], ["Si", 0.0, 0.8333, 0.1624], ["Si", 0.0, 0.3333, 0.1624], ["C", 1.0, 0.5, 0.1758], ["C", 0.1667, 0.8333, 0.1758], ["C", 0.0, 0.0, 0.1758], ["C", 0.1667, 0.3333, 0.1758], ["C", 0.3333, 0.6667, 0.1758], ["C", 0.3333, 0.1667, 0.1758], ["C", 0.5, 0.5, 0.1758], ["C", 0.6667, 0.8333, 0.1758], ["C", 0.5, 1.0, 0.1758], ["C", 0.6667, 0.3333, 0.1758], ["C", 0.8333, 0.6667, 0.1758], ["C", 0.8333, 0.1667, 0.1758], ["Si", 1.0, 0.5, 0.2165], ["Si", 0.1667, 0.8333, 0.2165], ["Si", 0.0, 0.0, 0.2165], ["Si", 0.1667, 0.3333, 0.2165], ["Si", 0.3333, 0.6667, 0.2165], ["Si", 0.3333, 0.1667, 0.2165], ["Si", 0.5, 0.5, 0.2165], ["Si", 0.6667, 0.8333, 0.2165], ["Si", 0.5, 1.0, 0.2165], ["Si", 0.6667, 0.3333, 0.2165], ["Si", 0.8333, 0.6667, 0.2165], ["Si", 0.8333, 0.1667, 0.2165], ["C", 0.1667, 0.6667, 0.23], ["C", 0.3333, 0.0, 0.23], ["C", 0.1667, 0.1667, 0.23], ["C", 0.3333, 0.5, 0.23], ["C", 0.5, 0.8333, 0.23], ["C", 0.5, 0.3333, 0.23], ["C", 0.6667, 0.6667, 0.23], ["C", 0.8333, 0.0, 0.23], ["C", 0.6667, 0.1667, 0.23], ["C", 0.8333, 0.5, 0.23], ["C", 0.0, 0.8333, 0.23], ["C", 0.0, 0.3333, 0.23], ["H", 0.1667, 0.6667, 0.253], ["H", 0.3333, 0.0, 0.253], ["H", 0.1667, 0.1667, 0.253], ["H", 0.3333, 0.5, 0.253], ["H", 0.5, 0.8333, 0.253], ["H", 0.5, 0.3333, 0.253], ["H", 0.6667, 0.6667, 0.253], ["H", 0.8333, 0.0, 0.253], ["H", 0.6667, 0.1667, 0.253], ["H", 0.8333, 0.5, 0.253], ["H", 0.0, 0.8333, 0.253], ["H", 0.0, 0.3333, 0.253], ["O", 0.3482, 0.062, 0.7487], ["O", 0.3968, 0.0659, 0.844], ["O", 0.3342, 0.6615, 0.6209], ["La", 0.7123, 0.9181, 0.8008], ["La", 0.6291, 0.7699, 0.9445], ["O", 0.6827, 0.5296, 0.7444], ["O", 0.3342, 0.1703, 0.6245], ["O", 0.5145, 0.9677, 0.7931], ["O", 0.3698, 0.6899, 0.9663], ["O", 0.6245, 0.0378, 0.6839], ["O", 0.3246, 0.8442, 0.8934], ["O", 0.1351, 0.9781, 0.9072], ["O", 0.4738, 0.606, 0.9131], ["La", 0.9997, 0.8083, 0.8067], ["O", 0.7215, 0.2598, 0.7326], ["O", 0.1811, 0.3533, 0.9639], ["O", 0.6482, 0.3743, 0.6829], ["O", 0.7765, 0.7627, 0.7857], ["La", 0.5904, 0.5161, 0.7938], ["La", 0.6285, 0.5541, 0.658], ["O", 0.1241, 0.4898, 0.7678], ["La", 0.0213, 0.7083, 0.6563], ["La", 0.4802, 0.8003, 0.6594], ["O", 0.8245, 0.1581, 0.6277], ["O", 0.3319, 0.7639, 0.7335], ["La", 0.3481, 0.9967, 0.9339], ["O", 0.5704, 0.1533, 0.9077], ["O", 0.0074, 0.2211, 0.6854], ["La", 0.2158, 0.106, 0.8613], ["La", 0.8338, 0.3049, 0.6867], ["La", 0.5169, 0.389, 0.9281], ["Ga", 0.3201, 0.1636, 0.7772], ["La", 0.9547, 0.7437, 0.9233], ["La", 0.5068, 0.1513, 0.6529], ["O", 0.2222, 0.6127, 0.6727], ["O", 0.7037, 0.9197, 0.75], ["O", 0.31, 0.2757, 0.9001], ["O", 0.6827, 0.2088, 0.8363], ["O", 0.9032, 0.1566, 0.8036], ["O", 0.2362, 0.5768, 0.8761], ["O", 0.8371, 0.5508, 0.8058], ["La", 0.4892, 0.3156, 0.722], ["O", 0.8051, 0.8541, 0.908], ["O", 0.5158, 0.9894, 0.9649], ["La", 0.1846, 0.8744, 0.7211], ["O", 0.4933, 0.9716, 0.6238], ["O", 0.8262, 0.098, 0.8701], ["O", 0.1875, 0.7552, 0.8278], ["La", 0.2149, 0.5099, 0.7181], ["O", 0.179, 0.8387, 0.6246], ["Ga", 0.186, 0.7185, 0.8667], ["La", 0.7897, 0.7722, 0.731], ["O", 0.4732, 0.4891, 0.6235], ["O", 0.404, 0.5949, 0.8069], ["O", 0.513, 0.2587, 0.7905], ["La", 0.8839, 0.4802, 0.7583], ["O", 0.3293, 0.1773, 0.9628], ["La", 0.8416, 0.9941, 0.6595], ["O", 0.0247, 0.7582, 0.7573], ["O", 0.0081, 0.5069, 0.6255], ["O", 0.377, 0.4173, 0.6918], ["La", 0.7929, 0.4744, 0.8564], ["O", 0.1985, 0.319, 0.8478], ["O", 0.588, 0.485, 0.8437], ["O", 0.6626, 0.348, 0.6248], ["O", 0.975, 0.3961, 0.8458], ["O", 0.1552, 0.8219, 0.963], ["O", 0.6565, 0.7616, 0.6855], ["La", 0.1572, 0.3244, 0.7976], ["O", 0.8058, 0.6793, 0.9643], ["O", 0.3299, 0.3333, 0.7625], ["O", 0.8414, 0.1591, 0.9639], ["Ga", 0.1001, 0.383, 0.8708], ["O", 0.01, 0.0096, 0.6268], ["La", 0.5675, 0.0096, 0.7354], ["Ga", 0.1757, 0.5119, 0.6388], ["O", 0.329, 0.1061, 0.6892], ["O", 0.0017, 0.4997, 0.9618], ["Ga", 0.8103, 0.9123, 0.8705], ["La", 0.8014, 0.2982, 0.9303], ["La", 0.2986, 0.7193, 0.7887], ["O", 0.5115, 0.5264, 0.9664], ["O", 0.1667, 0.3465, 0.6247], ["La", 0.4507, 0.5716, 0.862], ["O", 0.0049, 0.6549, 0.8804], ["O", 0.0368, 0.3319, 0.908], ["O", 0.6572, 0.3298, 0.9643], ["O", 0.7467, 0.4826, 0.9075], ["Ga", 0.8542, 0.2067, 0.8372], ["La", 0.5456, 0.004, 0.8713], ["La", 0.215, 0.2195, 0.663], ["O", 0.9954, 0.5106, 0.7118], ["Ga", 0.5193, 0.1228, 0.8127], ["O", 0.8358, 0.668, 0.6257], ["La", 0.0906, 0.1525, 0.9309], ["La", 0.2237, 0.5511, 0.9309], ["O", 0.9769, 0.8344, 0.6932], ["O", 0.6589, 0.8229, 0.6256], ["O", 0.1751, 0.0909, 0.8033], ["O", 0.9823, 0.9818, 0.9652], ["O", 0.9486, 0.9156, 0.8468], ["O", 0.625, 0.8234, 0.8528]]}, "structure_after_r2scan": {"lattice_angstrom": [[9.228, 5.328, 0.0], [-9.228, 5.328, 0.0], [0.0, 0.0, 46.522]], "sites_fractional": [["Si", 0.9983, 0.5008, 0.5886], ["Si", 0.1697, 0.8364, 0.5886], ["Si", 0.0021, 0.002, 0.5911], ["Si", 0.1648, 0.3341, 0.5884], ["Si", 0.3326, 0.6656, 0.5864], ["Si", 0.3362, 0.1676, 0.5888], ["Si", 0.4931, 0.4966, 0.5885], ["Si", 0.6646, 0.8312, 0.5899], ["Si", 0.4967, 0.992, 0.5889], ["Si", 0.6657, 0.3395, 0.5892], ["Si", 0.8331, 0.6685, 0.5893], ["Si", 0.8289, 0.1666, 0.5914], ["C", 0.1653, 0.6671, 0.5751], ["C", 0.3347, 0.0004, 0.5752], ["C", 0.1669, 0.1675, 0.5765], ["C", 0.3297, 0.4982, 0.5743], ["C", 0.5005, 0.8307, 0.5747], ["C", 0.499, 0.3344, 0.5748], ["C", 0.6647, 0.6651, 0.5763], ["C", 0.8331, 0.0005, 0.5773], ["C", 0.6635, 0.1669, 0.5771], ["C", 0.8342, 0.5026, 0.5756], ["C", 0.0005, 0.8356, 0.5764], ["C", 0.9965, 0.3323, 0.5763], ["Si", 0.166, 0.6667, 0.5347], ["Si", 0.3338, 0.0003, 0.5349], ["Si", 0.1665, 0.1667, 0.5354], ["Si", 0.3326, 0.4992, 0.5344], ["Si", 0.5005, 0.833, 0.5346], ["Si", 0.4998, 0.3334, 0.5348], ["Si", 0.6664, 0.6664, 0.5354], ["Si", 0.8333, 0.0001, 0.5359], ["Si", 0.666, 0.1666, 0.5358], ["Si", 0.8336, 0.5005, 0.535], ["Si", 0.9999, 0.8339, 0.5354], ["Si", 0.9989, 0.3327, 0.5353], ["C", 0.1667, 0.5, 0.5215], ["C", 0.3333, 0.8333, 0.5215], ["C", 0.1667, 1.0, 0.5215], ["C", 0.3333, 0.3333, 0.5215], ["C", 0.5, 0.6667, 0.5215], ["C", 0.5, 0.1667, 0.5215], ["C", 0.6667, 0.5, 0.5215], ["C", 0.8333, 0.8333, 0.5215], ["C", 0.6667, 1.0, 0.5215], ["C", 0.8333, 0.3333, 0.5215], ["C", 0.0, 0.6667, 0.5215], ["C", 0.0, 0.1667, 0.5215], ["Si", 0.1667, 0.5, 0.4808], ["Si", 0.3333, 0.8333, 0.4808], ["Si", 0.1667, 1.0, 0.4808], ["Si", 0.3333, 0.3333, 0.4808], ["Si", 0.5, 0.6667, 0.4808], ["Si", 0.5, 0.1667, 0.4808], ["Si", 0.6667, 0.5, 0.4808], ["Si", 0.8333, 0.8333, 0.4808], ["Si", 0.6667, 1.0, 0.4808], ["Si", 0.8333, 0.3333, 0.4808], ["Si", 0.0, 0.6667, 0.4808], ["Si", 0.0, 0.1667, 0.4808], ["C", 0.1667, 0.6667, 0.4673], ["C", 0.3333, 0.0, 0.4673], ["C", 0.1667, 0.1667, 0.4673], ["C", 0.3333, 0.5, 0.4673], ["C", 0.5, 0.8333, 0.4673], ["C", 0.5, 0.3333, 0.4673], ["C", 0.6667, 0.6667, 0.4673], ["C", 0.8333, 0.0, 0.4673], ["C", 0.6667, 0.1667, 0.4673], ["C", 0.8333, 0.5, 0.4673], ["C", 0.0, 0.8333, 0.4673], ["C", 0.0, 0.3333, 0.4673], ["Si", 0.1667, 0.6667, 0.4267], ["Si", 0.3333, 0.0, 0.4267], ["Si", 0.1667, 0.1667, 0.4267], ["Si", 0.3333, 0.5, 0.4267], ["Si", 0.5, 0.8333, 0.4267], ["Si", 0.5, 0.3333, 0.4267], ["Si", 0.6667, 0.6667, 0.4267], ["Si", 0.8333, 0.0, 0.4267], ["Si", 0.6667, 0.1667, 0.4267], ["Si", 0.8333, 0.5, 0.4267], ["Si", 0.0, 0.8333, 0.4267], ["Si", 0.0, 0.3333, 0.4267], ["C", 1.0, 0.5, 0.4133], ["C", 0.1667, 0.8333, 0.4133], ["C", 0.0, 0.0, 0.4133], ["C", 0.1667, 0.3333, 0.4133], ["C", 0.3333, 0.6667, 0.4133], ["C", 0.3333, 0.1667, 0.4133], ["C", 0.5, 0.5, 0.4133], ["C", 0.6667, 0.8333, 0.4133], ["C", 0.5, 1.0, 0.4133], ["C", 0.6667, 0.3333, 0.4133], ["C", 0.8333, 0.6667, 0.4133], ["C", 0.8333, 0.1667, 0.4133], ["Si", 1.0, 0.5, 0.3726], ["Si", 0.1667, 0.8333, 0.3726], ["Si", 0.0, 0.0, 0.3726], ["Si", 0.1667, 0.3333, 0.3726], ["Si", 0.3333, 0.6667, 0.3726], ["Si", 0.3333, 0.1667, 0.3726], ["Si", 0.5, 0.5, 0.3726], ["Si", 0.6667, 0.8333, 0.3726], ["Si", 0.5, 1.0, 0.3726], ["Si", 0.6667, 0.3333, 0.3726], ["Si", 0.8333, 0.6667, 0.3726], ["Si", 0.8333, 0.1667, 0.3726], ["C", 0.1667, 0.6667, 0.359], ["C", 0.3333, 0.0, 0.359], ["C", 0.1667, 0.1667, 0.359], ["C", 0.3333, 0.5, 0.359], ["C", 0.5, 0.8333, 0.359], ["C", 0.5, 0.3333, 0.359], ["C", 0.6667, 0.6667, 0.359], ["C", 0.8333, 0.0, 0.359], ["C", 0.6667, 0.1667, 0.359], ["C", 0.8333, 0.5, 0.359], ["C", 0.0, 0.8333, 0.359], ["C", 0.0, 0.3333, 0.359], ["H", 0.1667, 0.6667, 0.336], ["H", 0.3333, 0.0, 0.336], ["H", 0.1667, 0.1667, 0.336], ["H", 0.3333, 0.5, 0.336], ["H", 0.5, 0.8333, 0.336], ["H", 0.5, 0.3333, 0.336], ["H", 0.6667, 0.6667, 0.336], ["H", 0.8333, 0.0, 0.336], ["H", 0.6667, 0.1667, 0.336], ["H", 0.8333, 0.5, 0.336], ["H", 0.0, 0.8333, 0.336], ["H", 0.0, 0.3333, 0.336], ["Si", 0.0007, 0.4988, 0.9969], ["Si", 0.1646, 0.8288, 0.9978], ["Si", 0.9981, 0.9931, 0.9997], ["Si", 0.1685, 0.3353, 0.9994], ["Si", 0.3388, 0.6684, 0.0006], ["Si", 0.3324, 0.1671, 0.9981], ["Si", 0.4977, 0.4993, 0.0009], ["Si", 0.6682, 0.8353, 0.0113], ["Si", 0.5069, 0.0017, 0.9992], ["Si", 0.6652, 0.3316, 0.9991], ["Si", 0.8311, 0.6675, 0.9984], ["Si", 0.8358, 0.1659, 0.9993], ["C", 0.168, 0.6652, 0.0121], ["C", 0.3344, 0.9991, 0.0113], ["C", 0.1652, 0.1649, 0.0124], ["C", 0.3334, 0.5001, 0.0142], ["C", 0.5009, 0.8351, 0.0152], ["C", 0.499, 0.3324, 0.013], ["C", 0.6664, 0.6662, 0.0145], ["C", 0.8363, 0.0011, 0.0145], ["C", 0.6698, 0.1678, 0.0133], ["C", 0.8337, 0.5008, 0.0115], ["C", 0.9998, 0.8294, 0.0131], ["C", 0.0009, 0.3339, 0.0126], ["Si", 0.166, 0.6655, 0.0532], ["Si", 0.3333, 0.0002, 0.0529], ["Si", 0.1668, 0.1662, 0.0534], ["Si", 0.3323, 0.4991, 0.0542], ["Si", 0.499, 0.8337, 0.0557], ["Si", 0.499, 0.3322, 0.0536], ["Si", 0.6667, 0.6655, 0.0555], ["Si", 0.835, 0.0015, 0.0554], ["Si", 0.6673, 0.1676, 0.0537], ["Si", 0.8344, 0.5004, 0.0529], ["Si", 0.0007, 0.8322, 0.0536], ["Si", 1.0, 0.3342, 0.0533], ["C", 0.1667, 0.5, 0.0675], ["C", 0.3333, 0.8333, 0.0675], ["C", 0.1667, 1.0, 0.0675], ["C", 0.3333, 0.3333, 0.0675], ["C", 0.5, 0.6667, 0.0675], ["C", 0.5, 0.1667, 0.0675], ["C", 0.6667, 0.5, 0.0675], ["C", 0.8333, 0.8333, 0.0675], ["C", 0.6667, 1.0, 0.0675], ["C", 0.8333, 0.3333, 0.0675], ["C", 0.0, 0.6667, 0.0675], ["C", 0.0, 0.1667, 0.0675], ["Si", 0.1667, 0.5, 0.1082], ["Si", 0.3333, 0.8333, 0.1082], ["Si", 0.1667, 1.0, 0.1082], ["Si", 0.3333, 0.3333, 0.1082], ["Si", 0.5, 0.6667, 0.1082], ["Si", 0.5, 0.1667, 0.1082], ["Si", 0.6667, 0.5, 0.1082], ["Si", 0.8333, 0.8333, 0.1082], ["Si", 0.6667, 1.0, 0.1082], ["Si", 0.8333, 0.3333, 0.1082], ["Si", 0.0, 0.6667, 0.1082], ["Si", 0.0, 0.1667, 0.1082], ["C", 0.1667, 0.6667, 0.1218], ["C", 0.3333, 0.0, 0.1218], ["C", 0.1667, 0.1667, 0.1218], ["C", 0.3333, 0.5, 0.1218], ["C", 0.5, 0.8333, 0.1218], ["C", 0.5, 0.3333, 0.1218], ["C", 0.6667, 0.6667, 0.1218], ["C", 0.8333, 0.0, 0.1218], ["C", 0.6667, 0.1667, 0.1218], ["C", 0.8333, 0.5, 0.1218], ["C", 0.0, 0.8333, 0.1218], ["C", 0.0, 0.3333, 0.1218], ["Si", 0.1667, 0.6667, 0.1624], ["Si", 0.3333, 0.0, 0.1624], ["Si", 0.1667, 0.1667, 0.1624], ["Si", 0.3333, 0.5, 0.1624], ["Si", 0.5, 0.8333, 0.1624], ["Si", 0.5, 0.3333, 0.1624], ["Si", 0.6667, 0.6667, 0.1624], ["Si", 0.8333, 0.0, 0.1624], ["Si", 0.6667, 0.1667, 0.1624], ["Si", 0.8333, 0.5, 0.1624], ["Si", 0.0, 0.8333, 0.1624], ["Si", 0.0, 0.3333, 0.1624], ["C", 1.0, 0.5, 0.1758], ["C", 0.1667, 0.8333, 0.1758], ["C", 0.0, 0.0, 0.1758], ["C", 0.1667, 0.3333, 0.1758], ["C", 0.3333, 0.6667, 0.1758], ["C", 0.3333, 0.1667, 0.1758], ["C", 0.5, 0.5, 0.1758], ["C", 0.6667, 0.8333, 0.1758], ["C", 0.5, 1.0, 0.1758], ["C", 0.6667, 0.3333, 0.1758], ["C", 0.8333, 0.6667, 0.1758], ["C", 0.8333, 0.1667, 0.1758], ["Si", 1.0, 0.5, 0.2165], ["Si", 0.1667, 0.8333, 0.2165], ["Si", 0.0, 0.0, 0.2165], ["Si", 0.1667, 0.3333, 0.2165], ["Si", 0.3333, 0.6667, 0.2165], ["Si", 0.3333, 0.1667, 0.2165], ["Si", 0.5, 0.5, 0.2165], ["Si", 0.6667, 0.8333, 0.2165], ["Si", 0.5, 1.0, 0.2165], ["Si", 0.6667, 0.3333, 0.2165], ["Si", 0.8333, 0.6667, 0.2165], ["Si", 0.8333, 0.1667, 0.2165], ["C", 0.1667, 0.6667, 0.23], ["C", 0.3333, 0.0, 0.23], ["C", 0.1667, 0.1667, 0.23], ["C", 0.3333, 0.5, 0.23], ["C", 0.5, 0.8333, 0.23], ["C", 0.5, 0.3333, 0.23], ["C", 0.6667, 0.6667, 0.23], ["C", 0.8333, 0.0, 0.23], ["C", 0.6667, 0.1667, 0.23], ["C", 0.8333, 0.5, 0.23], ["C", 0.0, 0.8333, 0.23], ["C", 0.0, 0.3333, 0.23], ["H", 0.1667, 0.6667, 0.253], ["H", 0.3333, 0.0, 0.253], ["H", 0.1667, 0.1667, 0.253], ["H", 0.3333, 0.5, 0.253], ["H", 0.5, 0.8333, 0.253], ["H", 0.5, 0.3333, 0.253], ["H", 0.6667, 0.6667, 0.253], ["H", 0.8333, 0.0, 0.253], ["H", 0.6667, 0.1667, 0.253], ["H", 0.8333, 0.5, 0.253], ["H", 0.0, 0.8333, 0.253], ["H", 0.0, 0.3333, 0.253], ["O", 0.3363, 0.0043, 0.7453], ["O", 0.3906, 0.0489, 0.8419], ["O", 0.3276, 0.6565, 0.6217], ["La", 0.7459, 0.9168, 0.8], ["La", 0.6298, 0.7601, 0.9449], ["O", 0.6426, 0.5214, 0.7441], ["O", 0.3453, 0.169, 0.6237], ["O", 0.5275, 0.9517, 0.7931], ["O", 0.3723, 0.6881, 0.9661], ["O", 0.631, 0.0341, 0.6842], ["O", 0.3189, 0.8266, 0.8947], ["O", 0.1348, 0.9671, 0.9075], ["O", 0.4827, 0.6007, 0.913], ["La", 0.0121, 0.7761, 0.8128], ["O", 0.7287, 0.2466, 0.7372], ["O", 0.1815, 0.3479, 0.9644], ["O", 0.6724, 0.3831, 0.6841], ["O", 0.8033, 0.7521, 0.786], ["La", 0.6065, 0.5, 0.7941], ["La", 0.6301, 0.5472, 0.6572], ["O", 0.143, 0.451, 0.7696], ["La", 0.0219, 0.7106, 0.6547], ["La", 0.474, 0.7906, 0.6603], ["O", 0.8213, 0.1628, 0.6267], ["O", 0.3528, 0.7266, 0.7335], ["La", 0.3535, 0.9908, 0.9336], ["O", 0.5738, 0.137, 0.9051], ["O", 0.0328, 0.2469, 0.6873], ["La", 0.2154, 0.0884, 0.8626], ["La", 0.8467, 0.3131, 0.6936], ["La", 0.523, 0.3858, 0.9285], ["Ga", 0.2994, 0.1109, 0.7712], ["La", 0.9559, 0.7345, 0.9226], ["La", 0.5331, 0.1589, 0.6515], ["O", 0.2085, 0.6004, 0.6745], ["O", 0.7166, 0.914, 0.7507], ["O", 0.3192, 0.2634, 0.9008], ["O", 0.6775, 0.1955, 0.8336], ["O", 0.9122, 0.1711, 0.8013], ["O", 0.2269, 0.5539, 0.8786], ["O", 0.8338, 0.5211, 0.8088], ["La", 0.49, 0.3005, 0.7212], ["O", 0.8036, 0.8429, 0.9076], ["O", 0.5212, 0.989, 0.9649], ["La", 0.1575, 0.7724, 0.7262], ["O", 0.4887, 0.9643, 0.6238], ["O", 0.8129, 0.0792, 0.868], ["O", 0.223, 0.7348, 0.8293], ["La", 0.2234, 0.4628, 0.718], ["O", 0.1778, 0.8409, 0.6237], ["Ga", 0.1855, 0.6992, 0.8675], ["La", 0.7725, 0.7524, 0.7288], ["O", 0.4723, 0.4881, 0.6233], ["O", 0.4028, 0.5417, 0.8072], ["O", 0.4909, 0.2276, 0.7865], ["La", 0.9126, 0.4285, 0.7688], ["O", 0.3293, 0.1717, 0.9625], ["La", 0.8364, 0.0052, 0.6574], ["O", 0.0856, 0.6966, 0.7713], ["O", 0.0075, 0.508, 0.6249], ["O", 0.3884, 0.4172, 0.6902], ["La", 0.7823, 0.4483, 0.8589], ["O", 0.1888, 0.2934, 0.8493], ["O", 0.5854, 0.4654, 0.8458], ["O", 0.6663, 0.3604, 0.6239], ["O", 0.9667, 0.3805, 0.8491], ["O", 0.1552, 0.8192, 0.9625], ["O", 0.6662, 0.7663, 0.6833], ["La", 0.1767, 0.2914, 0.7971], ["O", 0.8054, 0.6751, 0.9639], ["O", 0.2896, 0.2673, 0.7543], ["O", 0.8419, 0.1523, 0.9648], ["Ga", 0.0931, 0.3596, 0.8721], ["O", 0.0095, 0.0095, 0.6269], ["La", 0.5653, 0.9921, 0.7366], ["Ga", 0.1683, 0.5053, 0.6397], ["O", 0.3588, 0.1292, 0.6848], ["O", 0.0038, 0.4949, 0.9614], ["Ga", 0.8052, 0.8976, 0.8699], ["La", 0.7981, 0.2798, 0.9311], ["La", 0.3135, 0.6925, 0.7886], ["O", 0.5089, 0.5193, 0.9665], ["O", 0.1631, 0.3437, 0.6245], ["La", 0.446, 0.5528, 0.8609], ["O", 0.0029, 0.6711, 0.8722], ["O", 0.0325, 0.3111, 0.9094], ["O", 0.6556, 0.3217, 0.9642], ["O", 0.7631, 0.4764, 0.9093], ["Ga", 0.8514, 0.1979, 0.836], ["La", 0.5371, 0.9826, 0.8683], ["La", 0.2256, 0.2137, 0.6606], ["O", 0.0091, 0.5013, 0.7219], ["Ga", 0.5132, 0.1034, 0.8102], ["O", 0.8364, 0.6716, 0.625], ["La", 0.0983, 0.1448, 0.9323], ["La", 0.2234, 0.5394, 0.9321], ["O", 0.9731, 0.7857, 0.6995], ["O", 0.6581, 0.8264, 0.6254], ["O", 0.1643, 0.0459, 0.7997], ["O", 0.9766, 0.9747, 0.9654], ["O", 0.9482, 0.9164, 0.8456], ["O", 0.6217, 0.8023, 0.8511]]}, "definitions": "The barrier for holes is the channel's valence edge less the insulator's, and that for electrons is the insulator's conduction edge less the channel's. By our own rule, the glass's valence edge passes over one filled level for every 20 anions, which in oxides usually puts it 0.2 to 0.7 eV under the highest, and with nitrogen can put it further. Its conduction edge passes over up to as many empty levels that are spread over fewer than ten atoms.", "run_times": ["r²SCAN and HSE06 on the channel's crystal (8 atoms): 8 s on 16 vCPUs (Intel Xeon).", "melt, quench and vibrations of the glass with PET-MAD, 6 runs (100 atoms): 1,781 to 2,441 s each on 4 vCPUs (AMD EPYC).", "r²SCAN relaxation of the glass in the DFT code, 6 runs (100 atoms): 227 to 1,000 s each on 16 vCPUs (AMD EPYC, Intel Xeon).", "levels of the glass in the DFT code, once with HSE06 and twice with dielectric-dependent PBE0, 6 runs (100 atoms): 299 to 609 s each on 16 vCPUs (AMD EPYC).", "melt and quench of the insulator on the channel with PET-MAD, 10 runs (270 atoms): 786 to 2,167 s each on 16 vCPUs (AMD EPYC, Intel Xeon).", "r²SCAN relaxation of the stack in the DFT code, 10 runs (366 atoms): 319 to 1,070 s each on 16 vCPUs (AMD EPYC, Intel Xeon)."]}